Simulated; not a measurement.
{"formula": "TiFeRhSi", "space_group": "F-43m", "property": "altermagnetism and spin splitting", "method": {"name": "r²SCAN", "program": "dft", "known_error": "Its classing of a given order agreed with a second analysis for all 137 antiferromagnets in our tests, so it is as sure as the calculated order and structure."}, "notes": ["The remaining notes are on the crystal's structure and ground state.", "r²SCAN puts the magnetic metals Cr, Fe and Co too low in energy beside many of their compounds, so one that has been made can seem unstable, most of all where that element is among its competing phases.", "r²SCAN can give a metal moments that are too large, or that the real one lacks, and can choose the wrong order."], "caution": "The crystal's structure or ground state is in some doubt; see the notes after the results.", "values": {"is_altermagnet": false, "largest_spin_moment_within_a_sphere_μB": 1.73}, "structure": {"cell": {"a": 5.891}, "sites": [["Ti", "4a", 0, 0, 0], ["Fe", "4c", 0.25, 0.25, 0.25], ["Rh", "4d", 0.75, 0.75, 0.75], ["Si", "4b", 0.5, 0.5, 0.5]], "relaxed_in": "r²SCAN", "starting_structure": "a calculated one from the Open Quantum Materials Database"}, "ground_state": {"method": "r²SCAN", "program": "dft", "energy_above_hull_meV_per_atom": 62, "magnetic_order": "antiferromagnetic"}, "notes_on_the_results": {"notes": ["In the calculated order, spins are opposed in 2/3 of the Fe–Fe pairs at 4.17 Å and in none at 5.89 Å. The real crystal's pattern can be another.", "It isn't an altermagnet, since a translation takes one spin's atoms to the other's, which makes the two spins' bands the same at every k-point. None of the orders that were searched is one.", "The remaining notes are on the crystal's structure and ground state.", "In its magnetic order, a distortion strains the crystal by up to 0.2%, which is averaged out in the structure that is given."]}}